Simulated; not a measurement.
{"formula": "BiGaO3", "space_group": "Pcca", "property": "core-level shift in X-ray photoemission", "of": {"line": "Bi 4f", "reference": "bismuth, in space group 166"}, "method": {"name": "r²SCAN without spin–orbit coupling, with a core electron taken out of one atom in a supercell of 80 atoms, and the valence electrons relaxed (ΔSCF). Our own script subtracts the reference crystal's result", "program": "VASP 6.6.1, with our DFT code and pydefect 0.10.1 for a charged supercell's images", "known_error": "In our tests on 16 lines of oxides with a gap, 11 shifts were 0.4 to 1.5 eV above the measured ones, by 1.1 on average, and the others, which were Ti's and those of the narrow-gap Bi₂O₂Se, were up to 0.8 below them."}, "notes": ["The hole leaves the supercell charged. The screening part includes a correction of +0.42 eV for its periodic images, with the electrons' permittivity of 4.5 to 5.1 that our DFT code gives in r²SCAN.", "Counted from the valence band's top, as the known error's measurements of such crystals are too, a shift tells as much of that top as of the atom's charge. Counted from the Fermi level, as most spectra are, the line would lie higher by up to that top's real distance from the conduction band. The top is r²SCAN's, whose error differs between kinds of state, so a small shift between two crystals with unlike tops may be the functional's.", "A positive shift is a higher binding energy than the reference's. The initial-state part is from the level's depth in the ground state, and the screening part is positive where the hole is screened less well than in the reference. Satellites, vibrations and surfaces are left out.", "The level's depth is from the crystal's own cell, and the screening part from two runs of the supercell with the same settings, with the hole and without. There the hole's atom is a species of its own, and the others may have softer PAW files.", "The reference was calculated at its measured structure.", "The remaining notes are on the crystal's structure and ground state.", "The measured crystal that matches it was made under high pressure, and may be only metastable at normal pressure.", "With spin–orbit coupling a gap in r²SCAN is usually too narrow, so it needn't be nearer the real one than the gap without."], "caution": "Some of these results are doubtful; see the notes after them.", "values": {"binding_energy_from_the_valence_band_top_eV": 157.41, "binding_energy_shift_eV": 0.41, "initial_state_part_eV": -0.97, "screening_part_eV": 1.38, "counted_from": "the valence band's top", "reference_counted_from": "the Fermi level"}, "structure": {"cell": {"a": 5.432, "b": 5.141, "c": 9.967}, "sites": [["Bi", "4d", 0.25, 0, 0.1106], ["Ga", "4e", 0.25, 0.5, 0.3574], ["O", "4c", 0, 0.3625, 0.25], ["O", "8f", 0.0972, 0.2311, 0.9479]], "relaxed_in": "r²SCAN", "starting_structure": "a measured one from the Crystallography Open Database"}, "ground_state": {"method": "r²SCAN", "program": "our DFT code", "energy_above_hull_meV_per_atom": 16, "magnetic_order": "none"}, "notes_on_the_results": {"notes": ["In the supercell of the reference, bismuth, the hole raises the Fermi level by 0.3 eV, so these energies may all be too low by up to that much.", "The remaining notes are on the crystal's structure and ground state.", "Only estimates put some other structures of this formula higher, so one may still be lower. They rest partly on a stored DFT result in our DFT code's r²SCAN+rVV10, shifted by a fit to the scale of our DFT code's r²SCAN, and partly on a structure that a learned potential relaxed, and DFT didn't.", "Without spin–orbit coupling, a wide gap in r²SCAN of an oxide of Bi is typically within about 10% of the measured edge of absorption."]}, "run_times": {"this_property": ["Our DFT code, r²SCAN DFPT permittivity and Born charges with their ground state (20 atoms, 64 k-points, 240-point k-mesh for the field's response in a reduced basis): 2.8 min on 16 vCPUs (AMD EPYC).", "pydefect, image-charge correction: 2 s on 4 vCPUs (Intel Xeon).", "Its runs, timed or not, include those on its reference."]}}